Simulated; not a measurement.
{"material": "amorphous Mg₀.₇Al₀.₃O₁.₁₅ on GaSb", "family": "amorphous insulators on silicon, germanium and other cubic channels", "design": {"channel": "GaSb", "host": "Mg", "guest": "Al", "share": 0.3, "nitrogen": 0}, "what": "one periodic stack of amorphous Mg₀.₇Al₀.₃O₁.₁₅ and GaSb(001), with two interfaces", "formula": "Al28Ga48Mg65O119Sb40", "method": "A stack is periodic, with two abrupt interfaces on GaSb(001), and has no native oxide, interlayer, hydrogen or fixed charge. Both of the channel's faces end in Ga. The insulator has just enough extra anions to take the electrons of the faces' cut bonds. The insulator was melted and quenched between the faces by the learned potential PET-MAD, with every mass set to 25 u, under restraints that keep the channel whole, its back bonds free of anions, the anions apart and the film unpolarised. Then r²SCAN relaxed it for up to about eight steps at one k-point, with the channel's inner planes held, and lined up the two sides by the potentials at their atoms. The insulator's edges are medians over 6 cells of the glass alone, which PET-MAD quenched and r²SCAN relaxed. They are from PBE0 with 1/ε∞ of exact exchange, in one snapshot of PET-MAD's zero-point and 300 K vibrations. The channel's edges are HSE06's at r²SCAN's lattice, with the valence edge raised as spin–orbit coupling raises r²SCAN's. The code is our DFT code, but for the channel's lattice and spin–orbit shift and the glass's ε∞, which are VASP's.", "check_against_measurements": {"summary": "This method failed its check, against internal photoemission from one group on 12 channels and photoemission from seven groups on silicon. Between channels, a change in the insulator's conduction edge over the channel's valence edge was 0.68 eV off (root mean square), where 0.5 was allowed and predicting no change gives 0.70. A change of insulator was 0.69 eV off for electrons, against 0.64, and 0.87 for holes, against 0.92. Without silica, both were about twice as far off as predicting no change. Against internal photoemission, the conduction edges of insulators other than silica lay 0.5 eV too low on silicon, on average, and 0.5 eV too high on germanium. Barriers for holes were 0.7 eV too high on average, and Al₂O₃'s and HfO₂'s on silicon 0.9 to 2.3 eV too high. Nine of the alloy channels weren't compared, SiGe among them. The channel's gap, which the barrier for electrons subtracts, is unchecked, as are the density, the permittivity and the bonds.", "properties": {}}, "caveats": ["The potential feels no long-range field, and it sets where the ions near the interface end up, and so the interface's dipole. Melting eight pairs again in r²SCAN moved their mean barriers by up to 0.7 eV, and the standard errors leave that out.", "A stack has a gap if r²SCAN gives it over 0.3 eV at its one k-point. The others are averaged in, and the mean is unsound if they are the majority.", "By our own rule, a cell is partly crystallised if its cations' strongest Bragg peak is over half a perfect crystal's. Glassy ones have 0.15 to 0.4 of it, and some lie between.", "The hybrid's gaps of these glasses can miss those of real films by about 2 eV either way. Silica's is 9.9 eV against a measured 8.9 (Afanas'ev and Stesmans, 2000)."], "this_stack": {"electron_barrier_ev": 2.165, "hole_barrier_ev": 3.466, "r2scan_gap_at_one_k_point_ev": 1.099}, "mean_of_all_stacks": {"electron_barrier_ev": 2.157, "hole_barrier_ev": 3.474, "percent_with_a_gap": 90.0}, "partly_crystallised": false, "strongest_bragg_peak_of_the_cations": 0.197, "mean_atom_of_the_channel_faces": {"bonds_to_insulator_anions": 1.938, "bonds_to_insulator_cations": 0.312, "bonds_along_the_face": 0.0, "share_with_under_four_bonds": 0.062}, "largest_force_left_ev_angstrom": 0.049, "quench_ps": 14.1, "structure_from_learned_potential": {"lattice_angstrom": [[12.272, 0.0, 0.0], [0.0, 12.272, 0.0], [0.0, 0.0, 34.899]], "sites_fractional": [["Ga", 0.0342, 0.0288, 0.4385], ["Ga", 0.2188, 0.2438, 0.4306], ["Ga", 0.0095, 0.483, 0.4441], ["Ga", 0.2714, 0.7735, 0.4326], ["Ga", 0.4649, 0.9593, 0.426], ["Ga", 0.797, 0.311, 0.4524], ["Ga", 0.5498, 0.5213, 0.4526], ["Ga", 0.7354, 0.7291, 0.4425], ["Sb", 0.1144, 0.3799, 0.3884], ["Sb", 0.3753, 0.131, 0.3947], ["Sb", 0.1289, 0.884, 0.3917], ["Sb", 0.3865, 0.6135, 0.4015], ["Sb", 0.641, 0.383, 0.4024], ["Sb", 0.8751, 0.1387, 0.4035], ["Sb", 0.6348, 0.8698, 0.3952], ["Sb", 0.8832, 0.6226, 0.4006], ["Ga", 0.9915, 0.2445, 0.3509], ["Ga", 0.2541, 0.0042, 0.3493], ["Ga", 0.9997, 0.7499, 0.3527], ["Ga", 0.2563, 0.5043, 0.3524], ["Ga", 0.5086, 0.2557, 0.3534], ["Ga", 0.758, 0.0085, 0.3541], ["Ga", 0.4983, 0.7444, 0.3531], ["Ga", 0.7561, 0.5053, 0.3534], ["Sb", 0.125, 0.125, 0.3077], ["Sb", 0.375, 0.375, 0.3077], ["Sb", 0.125, 0.625, 0.3077], ["Sb", 0.375, 0.875, 0.3077], ["Sb", 0.625, 0.125, 0.3077], ["Sb", 0.875, 0.375, 0.3077], ["Sb", 0.625, 0.625, 0.3077], ["Sb", 0.875, 0.875, 0.3077], ["Ga", 0.0, 0.0, 0.2637], ["Ga", 0.25, 0.25, 0.2637], ["Ga", 0.0, 0.5, 0.2637], ["Ga", 0.25, 0.75, 0.2637], ["Ga", 0.5, 0.0, 0.2637], ["Ga", 0.75, 0.25, 0.2637], ["Ga", 0.5, 0.5, 0.2637], ["Ga", 0.75, 0.75, 0.2637], ["Sb", 0.125, 0.375, 0.2198], ["Sb", 0.375, 0.125, 0.2198], ["Sb", 0.125, 0.875, 0.2198], ["Sb", 0.375, 0.625, 0.2198], ["Sb", 0.625, 0.375, 0.2198], ["Sb", 0.875, 0.125, 0.2198], ["Sb", 0.625, 0.875, 0.2198], ["Sb", 0.875, 0.625, 0.2198], ["Ga", 0.0, 0.25, 0.1758], ["Ga", 0.25, 0.0, 0.1758], ["Ga", 0.0, 0.75, 0.1758], ["Ga", 0.25, 0.5, 0.1758], ["Ga", 0.5, 0.25, 0.1758], ["Ga", 0.75, 0.0, 0.1758], ["Ga", 0.5, 0.75, 0.1758], ["Ga", 0.75, 0.5, 0.1758], ["Sb", 0.125, 0.125, 0.1319], ["Sb", 0.375, 0.375, 0.1319], ["Sb", 0.125, 0.625, 0.1319], ["Sb", 0.375, 0.875, 0.1319], ["Sb", 0.625, 0.125, 0.1319], ["Sb", 0.875, 0.375, 0.1319], ["Sb", 0.625, 0.625, 0.1319], ["Sb", 0.875, 0.875, 0.1319], ["Ga", 0.9936, 0.005, 0.0901], ["Ga", 0.2461, 0.2549, 0.0908], ["Ga", 0.9905, 0.5095, 0.0887], ["Ga", 0.2442, 0.7529, 0.087], ["Ga", 0.4964, 0.0013, 0.0871], ["Ga", 0.7401, 0.2586, 0.0883], ["Ga", 0.4914, 0.5086, 0.0852], ["Ga", 0.7383, 0.761, 0.0869], ["Sb", 0.1125, 0.3748, 0.0498], ["Sb", 0.3738, 0.1379, 0.0476], ["Sb", 0.1168, 0.8843, 0.0465], ["Sb", 0.3524, 0.6257, 0.0377], ["Sb", 0.6191, 0.3833, 0.0409], ["Sb", 0.8569, 0.1223, 0.0489], ["Sb", 0.61, 0.8796, 0.0374], ["Sb", 0.8656, 0.6381, 0.043], ["Ga", 0.0009, 0.2308, 0.011], ["Ga", 0.2198, 0.0416, 0.0093], ["Ga", 0.9556, 0.8023, 0.0045], ["Ga", 0.2402, 0.4629, 0.9997], ["Ga", 0.4575, 0.2896, 0.0017], ["Ga", 0.7454, 0.0086, 0.9972], ["Ga", 0.4985, 0.732, 0.9931], ["Ga", 0.712, 0.5449, 0.0006], ["Mg", 0.2869, 0.2466, 0.7836], ["Al", 0.6082, 0.6193, 0.9352], ["Mg", 0.7101, 0.1306, 0.7477], ["O", 0.3115, 0.4817, 0.6575], ["Al", 0.5357, 0.9256, 0.5638], ["Al", 0.033, 0.777, 0.7895], ["O", 0.2142, 0.1169, 0.76], ["Al", 0.312, 0.7682, 0.792], ["O", 0.6846, 0.544, 0.7108], ["O", 0.5715, 0.5974, 0.9847], ["O", 0.6729, 0.1972, 0.7993], ["O", 0.7514, 0.8631, 0.7937], ["Mg", 0.6794, 0.8413, 0.7426], ["Mg", 0.9179, 0.3339, 0.6415], ["O", 0.781, 0.7823, 0.4886], ["O", 0.9712, 0.677, 0.7598], ["O", 0.2198, 0.7567, 0.4811], ["O", 0.2224, 0.0195, 0.8293], ["Mg", 0.8637, 0.9574, 0.7644], ["O", 0.6192, 0.0433, 0.5624], ["O", 0.5122, 0.5305, 0.5986], ["O", 0.1741, 0.6232, 0.5673], ["O", 0.6413, 0.1777, 0.6293], ["Al", 0.9122, 0.2247, 0.727], ["Mg", 0.4434, 0.5036, 0.5467], ["O", 0.7852, 0.271, 0.9004], ["O", 0.4093, 0.1295, 0.7991], ["O", 0.8615, 0.7916, 0.5968], ["O", 0.408, 0.6622, 0.5384], ["Al", 0.8146, 0.658, 0.5965], ["O", 0.7166, 0.6081, 0.5632], ["Mg", 0.5291, 0.6829, 0.5802], ["Al", 0.029, 0.8175, 0.6714], ["Mg", 0.1718, 0.153, 0.8647], ["Mg", 0.0896, 0.0496, 0.794], ["Mg", 0.9646, 0.5475, 0.648], ["O", 0.6296, 0.6393, 0.4683], ["O", 0.0122, 0.9146, 0.7818], ["Mg", 0.9452, 0.399, 0.7919], ["Al", 0.1086, 0.1048, 0.9403], ["Mg", 0.6717, 0.4877, 0.6028], ["Al", 0.3006, 0.3935, 0.8445], ["O", 0.9242, 0.3795, 0.4687], ["Al", 0.035, 0.5175, 0.8676], ["Mg", 0.3965, 0.742, 0.894], ["Mg", 0.9393, 0.923, 0.9396], ["Mg", 0.667, 0.566, 0.7678], ["O", 0.0023, 0.6363, 0.8983], ["Al", 0.9889, 0.7714, 0.8744], ["Al", 0.6817, 0.5318, 0.8573], ["O", 0.0253, 0.7929, 0.9578], ["Mg", 0.3085, 0.1395, 0.6286], ["Al", 0.0502, 0.6578, 0.7193], ["Al", 0.5768, 0.1448, 0.9336], ["Mg", 0.4796, 0.1225, 0.542], ["O", 0.3002, 0.8764, 0.6736], ["Al", 0.3046, 0.2719, 0.5665], ["Mg", 0.7726, 0.9151, 0.8492], ["O", 0.3126, 0.9012, 0.7725], ["Mg", 0.3659, 0.8067, 0.5072], ["O", 0.3285, 0.395, 0.5418], ["O", 0.2109, 0.2562, 0.6043], ["O", 0.9427, 0.3, 0.9697], ["O", 0.1794, 0.3323, 0.6992], ["O", 0.1507, 0.012, 0.5306], ["Mg", 0.5297, 0.2957, 0.616], ["Mg", 0.75, 0.2662, 0.5948], ["O", 0.4191, 0.2098, 0.5894], ["O", 0.2986, 0.9898, 0.6107], ["Mg", 0.1841, 0.4158, 0.507], ["O", 0.1704, 0.7159, 0.7988], ["O", 0.1322, 0.7901, 0.879], ["Mg", 0.3974, 0.3168, 0.4953], ["O", 0.7048, 0.1089, 0.958], ["Mg", 0.4024, 0.8676, 0.6338], ["O", 0.5244, 0.7438, 0.9351], ["Mg", 0.428, 0.1785, 0.8524], ["O", 0.2291, 0.2754, 0.8347], ["O", 0.0061, 0.0808, 0.601], ["O", 0.5906, 0.4164, 0.7686], ["O", 0.1665, 0.4812, 0.9514], ["Mg", 0.6328, 0.7692, 0.8158], ["O", 0.2575, 0.8246, 0.5498], ["Mg", 0.132, 0.7114, 0.9299], ["O", 0.9853, 0.6796, 0.6749], ["O", 0.9409, 0.9309, 0.6687], ["Al", 0.6174, 0.3305, 0.5197], ["O", 0.1128, 0.7896, 0.7137], ["Mg", 0.4354, 0.4396, 0.7815], ["Al", 0.2955, 0.7018, 0.5706], ["Mg", 0.3191, 0.2676, 0.9307], ["O", 0.8489, 0.9015, 0.9848], ["O", 0.9542, 0.2112, 0.6795], ["O", 0.5757, 0.715, 0.7605], ["O", 0.5646, 0.1968, 0.885], ["Mg", 0.1298, 0.8712, 0.5079], ["O", 0.5272, 0.4439, 0.5], ["O", 0.8996, 0.2905, 0.5833], ["O", 0.2576, 0.0341, 0.9585], ["Mg", 0.2177, 0.9241, 0.8732], ["Mg", 0.8768, 0.6127, 0.8032], ["O", 0.3555, 0.1777, 0.6786], ["Mg", 0.1544, 0.5514, 0.7863], ["O", 0.3584, 0.7343, 0.8381], ["O", 0.7529, 0.9723, 0.6237], ["O", 0.1199, 0.0221, 0.8989], ["O", 0.7473, 0.5866, 0.9492], ["O", 0.7198, 0.7803, 0.6939], ["Mg", 0.5269, 0.229, 0.7779], ["O", 0.3638, 0.8971, 0.8997], ["Mg", 0.2023, 0.3766, 0.6431], ["Mg", 0.302, 0.4462, 0.7111], ["Mg", 0.6799, 0.2623, 0.6767], ["O", 0.0048, 0.948, 0.4799], ["O", 0.0027, 0.3211, 0.7495], ["Al", 0.8381, 0.373, 0.8725], ["O", 0.6106, 0.8063, 0.5553], ["O", 0.6674, 0.392, 0.849], ["O", 0.8722, 0.956, 0.5495], ["Mg", 0.9611, 0.0459, 0.8771], ["O", 0.0572, 0.4248, 0.6296], ["O", 0.5191, 0.6624, 0.6806], ["O", 0.3452, 0.7162, 0.7464], ["O", 0.2807, 0.6506, 0.9151], ["O", 0.9517, 0.7351, 0.829], ["O", 0.4895, 0.2431, 0.9535], ["O", 0.6942, 0.6237, 0.8198], ["O", 0.0361, 0.1912, 0.5245], ["Mg", 0.7488, 0.8888, 0.5717], ["O", 0.7542, 0.3683, 0.6403], ["Mg", 0.418, 0.585, 0.6418], ["Mg", 0.8437, 0.1943, 0.9428], ["O", 0.9466, 0.5977, 0.5954], ["O", 0.3872, 0.864, 0.454], ["O", 0.7503, 0.307, 0.5028], ["O", 0.9072, 0.8827, 0.8866], ["Mg", 0.9347, 0.3239, 0.5252], ["Al", 0.0617, 0.4038, 0.7132], ["Mg", 0.7175, 0.3534, 0.7959], ["O", 0.077, 0.3864, 0.5453], ["O", 0.2884, 0.477, 0.8024], ["Al", 0.2036, 0.9412, 0.6443], ["Mg", 0.5317, 0.3697, 0.8783], ["Mg", 0.8775, 0.559, 0.9206], ["O", 0.3452, 0.4068, 0.896], ["Mg", 0.6847, 0.6933, 0.5186], ["Mg", 0.9923, 0.0507, 0.5445], ["O", 0.5292, 0.9396, 0.6152], ["O", 0.5061, 0.0193, 0.9364], ["Mg", 0.5472, 0.8919, 0.9071], ["O", 0.1795, 0.5154, 0.8692], ["O", 0.2651, 0.333, 0.4684], ["O", 0.8157, 0.483, 0.774], ["O", 0.5226, 0.2307, 0.5071], ["O", 0.5694, 0.1782, 0.7249], ["Mg", 0.9059, 0.8553, 0.5078], ["Al", 0.6699, 0.6567, 0.6787], ["Mg", 0.0594, 0.3521, 0.9368], ["O", 0.0281, 0.1314, 0.836], ["Al", 0.1604, 0.1382, 0.5075], ["O", 0.7433, 0.984, 0.7262], ["Mg", 0.1245, 0.6568, 0.5103], ["O", 0.124, 0.5322, 0.7301], ["O", 0.0248, 0.7667, 0.5288], ["O", 0.8613, 0.3159, 0.8268], ["O", 0.4315, 0.5259, 0.7332], ["O", 0.7343, 0.6137, 0.6363], ["O", 0.7768, 0.2793, 0.7236], ["Mg", 0.0101, 0.0822, 0.6563], ["Mg", 0.8059, 0.4427, 0.7181], ["Mg", 0.8875, 0.1635, 0.8154], ["O", 0.148, 0.1279, 0.4565], ["Mg", 0.7812, 0.9169, 0.6762], ["O", 0.8945, 0.1195, 0.7613], ["Mg", 0.9132, 0.9483, 0.6077], ["O", 0.9716, 0.4176, 0.8963], ["Mg", 0.2623, 0.8362, 0.7224], ["Al", 0.6339, 0.0435, 0.6138], ["O", 0.1605, 0.0596, 0.6684], ["O", 0.6275, 0.3481, 0.5706], ["Mg", 0.2809, 0.9783, 0.5572], ["O", 0.3868, 0.7215, 0.6104], ["O", 0.3384, 0.1368, 0.8952], ["Al", 0.3642, 0.0229, 0.9247], ["O", 0.3338, 0.3581, 0.9819], ["O", 0.8175, 0.5213, 0.8719], ["Mg", 0.2148, 0.167, 0.7051], ["O", 0.5801, 0.5452, 0.8937], ["Mg", 0.2177, 0.6736, 0.8541], ["Mg", 0.0551, 0.2443, 0.5809], ["O", 0.3902, 0.3096, 0.7444], ["Mg", 0.7032, 0.1904, 0.8572], ["O", 0.0186, 0.5158, 0.8179], ["O", 0.4282, 0.9616, 0.5347], ["Mg", 0.03, 0.7407, 0.5838], ["O", 0.1553, 0.2345, 0.9228], ["O", 0.1016, 0.1278, 0.9927], ["O", 0.1019, 0.8433, 0.6281], ["O", 0.9409, 0.4493, 0.6908], ["O", 0.8108, 0.0687, 0.8522], ["O", 0.6315, 0.8492, 0.8646], ["Al", 0.4688, 0.6646, 0.7295], ["Al", 0.256, 0.5098, 0.913], ["O", 0.2884, 0.1784, 0.5281], ["O", 0.9563, 0.0823, 0.9349], ["Al", 0.3061, 0.0335, 0.7894], ["Mg", 0.557, 0.4479, 0.7127], ["Mg", 0.0697, 0.5018, 0.5805], ["Al", 0.4569, 0.2403, 0.7035], ["O", 0.4386, 0.3404, 0.8315], ["O", 0.1059, 0.5314, 0.4795], ["O", 0.5299, 0.3367, 0.6738]]}, "structure_after_r2scan": {"lattice_angstrom": [[12.272, 0.0, 0.0], [0.0, 12.272, 0.0], [0.0, 0.0, 34.899]], "sites_fractional": [["Ga", 0.0381, 0.0185, 0.4367], ["Ga", 0.2223, 0.2344, 0.4296], ["Ga", 0.012, 0.4712, 0.4428], ["Ga", 0.274, 0.7656, 0.4306], ["Ga", 0.4699, 0.9514, 0.4267], ["Ga", 0.7993, 0.2971, 0.4497], ["Ga", 0.5512, 0.5092, 0.4513], ["Ga", 0.7361, 0.72, 0.4417], ["Sb", 0.118, 0.3711, 0.3874], ["Sb", 0.3813, 0.1247, 0.3953], ["Sb", 0.1351, 0.8798, 0.3899], ["Sb", 0.3886, 0.6064, 0.4009], ["Sb", 0.6458, 0.3778, 0.4006], ["Sb", 0.8781, 0.1304, 0.4029], ["Sb", 0.6372, 0.8628, 0.3946], ["Sb", 0.8873, 0.618, 0.4009], ["Ga", 0.9892, 0.2416, 0.3504], ["Ga", 0.2571, 0.0057, 0.3488], ["Ga", 0.9996, 0.7488, 0.3526], ["Ga", 0.2553, 0.502, 0.3521], ["Ga", 0.5102, 0.2554, 0.3538], ["Ga", 0.7565, 0.0062, 0.354], ["Ga", 0.4967, 0.7414, 0.3531], ["Ga", 0.7579, 0.5058, 0.3531], ["Sb", 0.125, 0.125, 0.3077], ["Sb", 0.375, 0.375, 0.3077], ["Sb", 0.125, 0.625, 0.3077], ["Sb", 0.375, 0.875, 0.3077], ["Sb", 0.625, 0.125, 0.3077], ["Sb", 0.875, 0.375, 0.3077], ["Sb", 0.625, 0.625, 0.3077], ["Sb", 0.875, 0.875, 0.3077], ["Ga", 0.0, 0.0, 0.2637], ["Ga", 0.25, 0.25, 0.2637], ["Ga", 0.0, 0.5, 0.2637], ["Ga", 0.25, 0.75, 0.2637], ["Ga", 0.5, 0.0, 0.2637], ["Ga", 0.75, 0.25, 0.2637], ["Ga", 0.5, 0.5, 0.2637], ["Ga", 0.75, 0.75, 0.2637], ["Sb", 0.125, 0.375, 0.2198], ["Sb", 0.375, 0.125, 0.2198], ["Sb", 0.125, 0.875, 0.2198], ["Sb", 0.375, 0.625, 0.2198], ["Sb", 0.625, 0.375, 0.2198], ["Sb", 0.875, 0.125, 0.2198], ["Sb", 0.625, 0.875, 0.2198], ["Sb", 0.875, 0.625, 0.2198], ["Ga", 0.0, 0.25, 0.1758], ["Ga", 0.25, 0.0, 0.1758], ["Ga", 0.0, 0.75, 0.1758], ["Ga", 0.25, 0.5, 0.1758], ["Ga", 0.5, 0.25, 0.1758], ["Ga", 0.75, 0.0, 0.1758], ["Ga", 0.5, 0.75, 0.1758], ["Ga", 0.75, 0.5, 0.1758], ["Sb", 0.125, 0.125, 0.1319], ["Sb", 0.375, 0.375, 0.1319], ["Sb", 0.125, 0.625, 0.1319], ["Sb", 0.375, 0.875, 0.1319], ["Sb", 0.625, 0.125, 0.1319], ["Sb", 0.875, 0.375, 0.1319], ["Sb", 0.625, 0.625, 0.1319], ["Sb", 0.875, 0.875, 0.1319], ["Ga", 0.9967, 0.002, 0.0898], ["Ga", 0.2496, 0.2522, 0.0902], ["Ga", 0.995, 0.5056, 0.0881], ["Ga", 0.2471, 0.7494, 0.0863], ["Ga", 0.4991, 0.9995, 0.0868], ["Ga", 0.7425, 0.2558, 0.0875], ["Ga", 0.4943, 0.5058, 0.0844], ["Ga", 0.742, 0.7578, 0.0864], ["Sb", 0.115, 0.3684, 0.0481], ["Sb", 0.3785, 0.1364, 0.0461], ["Sb", 0.1219, 0.8829, 0.0457], ["Sb", 0.3542, 0.6196, 0.0359], ["Sb", 0.6222, 0.3803, 0.0395], ["Sb", 0.8604, 0.1183, 0.0478], ["Sb", 0.6151, 0.8774, 0.0371], ["Sb", 0.8725, 0.6358, 0.0425], ["Ga", 0.0054, 0.2225, 0.0086], ["Ga", 0.2261, 0.038, 0.0077], ["Ga", 0.9648, 0.7964, 0.0031], ["Ga", 0.2452, 0.4522, 0.9973], ["Ga", 0.4656, 0.2839, 0.9986], ["Ga", 0.7538, 0.0004, 0.9957], ["Ga", 0.505, 0.7279, 0.9942], ["Ga", 0.7203, 0.5415, 0.0006], ["Mg", 0.2893, 0.2295, 0.7817], ["Al", 0.6175, 0.6219, 0.9357], ["Mg", 0.7073, 0.1196, 0.7471], ["O", 0.3075, 0.4661, 0.6546], ["Al", 0.5312, 0.9102, 0.5635], ["Al", 0.0321, 0.7642, 0.7883], ["O", 0.216, 0.1008, 0.7579], ["Al", 0.3135, 0.7541, 0.7896], ["O", 0.6833, 0.5312, 0.7092], ["O", 0.5821, 0.5969, 0.9852], ["O", 0.6689, 0.1883, 0.7984], ["O", 0.7496, 0.8499, 0.7924], ["Mg", 0.6767, 0.8274, 0.7413], ["Mg", 0.9133, 0.3179, 0.6402], ["O", 0.7783, 0.7737, 0.488], ["O", 0.966, 0.6664, 0.7589], ["O", 0.2207, 0.7451, 0.4784], ["O", 0.2295, 0.0042, 0.827], ["Mg", 0.8604, 0.9459, 0.7637], ["O", 0.62, 0.0244, 0.5613], ["O", 0.5125, 0.512, 0.5975], ["O", 0.1767, 0.6046, 0.5645], ["O", 0.6369, 0.1637, 0.6273], ["Al", 0.9076, 0.2126, 0.7253], ["Mg", 0.4471, 0.4872, 0.545], ["O", 0.7861, 0.2594, 0.898], ["O", 0.4128, 0.1135, 0.7956], ["O", 0.856, 0.7802, 0.593], ["O", 0.4112, 0.6452, 0.5361], ["Al", 0.8101, 0.6466, 0.5944], ["O", 0.7101, 0.5961, 0.5617], ["Mg", 0.5335, 0.665, 0.5793], ["Al", 0.0237, 0.8017, 0.67], ["Mg", 0.1787, 0.1407, 0.8622], ["Mg", 0.0958, 0.0321, 0.7927], ["Mg", 0.9566, 0.5328, 0.6458], ["O", 0.6309, 0.6284, 0.4659], ["O", 0.0107, 0.9023, 0.7804], ["Mg", 0.9432, 0.3899, 0.7906], ["Al", 0.1163, 0.0952, 0.9379], ["Mg", 0.6718, 0.4714, 0.6016], ["Al", 0.3035, 0.3793, 0.8419], ["O", 0.925, 0.3672, 0.4659], ["Al", 0.0393, 0.5059, 0.8661], ["Mg", 0.4097, 0.7287, 0.8914], ["Mg", 0.9493, 0.9134, 0.9381], ["Mg", 0.6659, 0.5551, 0.7664], ["O", 0.0071, 0.624, 0.8971], ["Al", 0.9951, 0.7584, 0.8735], ["Al", 0.6816, 0.5295, 0.857], ["O", 0.0357, 0.7842, 0.9568], ["Mg", 0.3078, 0.124, 0.6267], ["Al", 0.0432, 0.6433, 0.7181], ["Al", 0.5841, 0.1353, 0.9317], ["Mg", 0.4817, 0.1079, 0.5406], ["O", 0.2955, 0.8558, 0.6715], ["Al", 0.3041, 0.2583, 0.5649], ["Mg", 0.7782, 0.8996, 0.8479], ["O", 0.3148, 0.8861, 0.7692], ["Mg", 0.3677, 0.7903, 0.5055], ["O", 0.3306, 0.381, 0.5407], ["O", 0.2097, 0.2421, 0.6023], ["O", 0.9486, 0.2907, 0.9669], ["O", 0.175, 0.3186, 0.6972], ["O", 0.1528, 0.9983, 0.5285], ["Mg", 0.5268, 0.284, 0.6137], ["Mg", 0.7473, 0.2504, 0.5925], ["O", 0.418, 0.1938, 0.5871], ["O", 0.2943, 0.9739, 0.6096], ["Mg", 0.187, 0.4064, 0.5062], ["O", 0.1709, 0.7041, 0.7973], ["O", 0.1384, 0.7766, 0.8773], ["Mg", 0.395, 0.2979, 0.4944], ["O", 0.7122, 0.0978, 0.9557], ["Mg", 0.4012, 0.8481, 0.6335], ["O", 0.531, 0.7438, 0.9375], ["Mg", 0.4371, 0.1559, 0.8489], ["O", 0.2277, 0.2649, 0.8314], ["O", 0.0047, 0.0671, 0.6009], ["O", 0.5886, 0.4045, 0.7672], ["O", 0.1739, 0.4706, 0.949], ["Mg", 0.6312, 0.7589, 0.8154], ["O", 0.2586, 0.8057, 0.5476], ["Mg", 0.1404, 0.6989, 0.9285], ["O", 0.9794, 0.664, 0.6733], ["O", 0.9361, 0.9153, 0.6672], ["Al", 0.6179, 0.3152, 0.5169], ["O", 0.1067, 0.7746, 0.7121], ["Mg", 0.4336, 0.4298, 0.7789], ["Al", 0.2979, 0.6833, 0.5685], ["Mg", 0.3253, 0.2562, 0.9281], ["O", 0.8573, 0.8939, 0.9831], ["O", 0.9499, 0.1962, 0.6781], ["O", 0.5724, 0.7016, 0.7587], ["O", 0.571, 0.179, 0.8821], ["Mg", 0.1302, 0.8581, 0.5052], ["O", 0.5301, 0.4299, 0.4977], ["O", 0.8965, 0.2758, 0.5808], ["O", 0.2643, 0.0294, 0.9568], ["Mg", 0.2252, 0.9098, 0.8713], ["Mg", 0.8734, 0.6035, 0.803], ["O", 0.3526, 0.1637, 0.6768], ["Mg", 0.1561, 0.5395, 0.7849], ["O", 0.364, 0.7239, 0.8354], ["O", 0.75, 0.9595, 0.6225], ["O", 0.1285, 0.0103, 0.8969], ["O", 0.7551, 0.5809, 0.9488], ["O", 0.717, 0.7671, 0.6924], ["Mg", 0.5259, 0.2244, 0.776], ["O", 0.3716, 0.886, 0.8982], ["Mg", 0.1964, 0.3631, 0.641], ["Mg", 0.3021, 0.4292, 0.7081], ["Mg", 0.6758, 0.2488, 0.6749], ["O", 0.0072, 0.9305, 0.4759], ["O", 0.9976, 0.3084, 0.7482], ["Al", 0.8388, 0.3638, 0.8711], ["O", 0.6069, 0.7931, 0.5539], ["O", 0.6622, 0.3907, 0.8485], ["O", 0.8737, 0.9467, 0.5475], ["Mg", 0.9682, 0.0319, 0.8748], ["O", 0.0508, 0.4084, 0.6265], ["O", 0.518, 0.65, 0.6782], ["O", 0.342, 0.6992, 0.7441], ["O", 0.2906, 0.6382, 0.9119], ["O", 0.9532, 0.724, 0.8285], ["O", 0.4993, 0.238, 0.9504], ["O", 0.6986, 0.6159, 0.8179], ["O", 0.0363, 0.1769, 0.5233], ["Mg", 0.7453, 0.8837, 0.5679], ["O", 0.7506, 0.3533, 0.6375], ["Mg", 0.4168, 0.5679, 0.6401], ["Mg", 0.8503, 0.1847, 0.9402], ["O", 0.9428, 0.586, 0.5931], ["O", 0.3902, 0.8535, 0.4526], ["O", 0.7503, 0.2928, 0.4995], ["O", 0.9139, 0.8704, 0.8857], ["Mg", 0.9348, 0.3093, 0.5231], ["Al", 0.0582, 0.3902, 0.7121], ["Mg", 0.7142, 0.3447, 0.7961], ["O", 0.076, 0.3737, 0.5429], ["O", 0.2925, 0.4705, 0.802], ["Al", 0.2001, 0.9245, 0.6433], ["Mg", 0.5311, 0.3462, 0.8747], ["Mg", 0.8824, 0.5459, 0.9193], ["O", 0.3529, 0.3943, 0.8925], ["Mg", 0.68, 0.683, 0.5169], ["Mg", 0.9958, 0.0389, 0.5455], ["O", 0.5244, 0.9268, 0.6147], ["O", 0.51, 0.0129, 0.9358], ["Mg", 0.5523, 0.8843, 0.9076], ["O", 0.1831, 0.5024, 0.868], ["O", 0.2678, 0.3284, 0.4659], ["O", 0.8136, 0.4715, 0.773], ["O", 0.5235, 0.2147, 0.5046], ["O", 0.5685, 0.1694, 0.7229], ["Mg", 0.9068, 0.8445, 0.5062], ["Al", 0.6683, 0.6433, 0.6771], ["Mg", 0.0659, 0.3423, 0.9343], ["O", 0.0351, 0.1171, 0.8338], ["Al", 0.1605, 0.1256, 0.5062], ["O", 0.7389, 0.9715, 0.7251], ["Mg", 0.1273, 0.6452, 0.5093], ["O", 0.1176, 0.5184, 0.7293], ["O", 0.0256, 0.7548, 0.527], ["O", 0.8594, 0.3041, 0.8254], ["O", 0.4301, 0.5115, 0.7297], ["O", 0.7343, 0.5996, 0.6347], ["O", 0.7737, 0.2683, 0.7212], ["Mg", 0.0073, 0.0659, 0.6562], ["Mg", 0.8047, 0.4308, 0.7175], ["Mg", 0.8964, 0.1529, 0.8135], ["O", 0.1494, 0.1187, 0.455], ["Mg", 0.777, 0.9044, 0.6752], ["O", 0.8881, 0.1083, 0.7596], ["Mg", 0.9086, 0.9352, 0.6067], ["O", 0.9738, 0.406, 0.8942], ["Mg", 0.2566, 0.8188, 0.7206], ["Al", 0.6303, 0.0291, 0.613], ["O", 0.157, 0.0413, 0.6682], ["O", 0.6267, 0.3323, 0.5676], ["Mg", 0.2794, 0.9579, 0.5565], ["O", 0.3887, 0.7046, 0.6081], ["O", 0.3451, 0.1256, 0.8923], ["Al", 0.3696, 0.0131, 0.9227], ["O", 0.3415, 0.3509, 0.9788], ["O", 0.8183, 0.5113, 0.8708], ["Mg", 0.2122, 0.1521, 0.7034], ["O", 0.5837, 0.5642, 0.8921], ["Mg", 0.2257, 0.6602, 0.8526], ["Mg", 0.0535, 0.2356, 0.5799], ["O", 0.3871, 0.2979, 0.7419], ["Mg", 0.7103, 0.1724, 0.8547], ["O", 0.0201, 0.5044, 0.8166], ["O", 0.4263, 0.949, 0.5336], ["Mg", 0.0239, 0.7299, 0.582], ["O", 0.1623, 0.2249, 0.9204], ["O", 0.1059, 0.1191, 0.9903], ["O", 0.0964, 0.8283, 0.6265], ["O", 0.9379, 0.4343, 0.6888], ["O", 0.8184, 0.0538, 0.8489], ["O", 0.6345, 0.8389, 0.8644], ["Al", 0.4664, 0.6508, 0.727], ["Al", 0.2644, 0.4977, 0.9105], ["O", 0.2877, 0.1718, 0.5246], ["O", 0.9638, 0.0731, 0.9322], ["Al", 0.31, 0.0176, 0.7863], ["Mg", 0.5572, 0.4333, 0.7112], ["Mg", 0.0664, 0.4891, 0.5783], ["Al", 0.4544, 0.2271, 0.7013], ["O", 0.4389, 0.32, 0.8274], ["O", 0.1069, 0.5203, 0.4782], ["O", 0.5261, 0.3245, 0.6715]]}, "definitions": "The barrier for holes is the channel's valence edge less the insulator's, and that for electrons is the insulator's conduction edge less the channel's. By our own rule, the glass's valence edge passes over one filled level for every 20 anions, which in oxides usually puts it 0.2 to 0.7 eV under the highest, and with nitrogen can put it further. Its conduction edge passes over up to as many empty levels that are spread over fewer than ten atoms.", "run_times": ["r²SCAN and HSE06 on the channel's crystal in our DFT code (8 atoms): 64 s on 16 vCPUs (AMD EPYC).", "melt, quench and vibrations of the glass with PET-MAD, 6 runs (129 atoms): 3,215 to 3,412 s each on 4 vCPUs (AMD EPYC).", "r²SCAN relaxation of the glass in our DFT code, 6 runs (129 atoms): 93 to 545 s each on 16 vCPUs (AMD EPYC, Intel Xeon).", "levels of the glass in our DFT code, once with HSE06 and twice with dielectric-dependent PBE0, 6 runs (129 atoms): 276 to 616 s each on 16 vCPUs (AMD EPYC, Intel Xeon).", "melt and quench of the insulator on the channel with PET-MAD, 10 runs (300 atoms): 739 to 4,702 s each on 16 vCPUs (AMD EPYC, Intel Xeon).", "r²SCAN relaxation of the stack in our DFT code, 10 runs (300 atoms): 283 to 785 s each on 16 vCPUs (AMD EPYC, Intel Xeon)."]}